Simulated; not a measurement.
{"formula": "GdOF", "space_group": "R-3m", "property": "phonon spectrum", "method": {"name": "harmonic phonons by finite displacements in r²SCAN", "program": "The DFT code for the forces and phonopy 4.13 for the interpolation, with our own scripts for the force constants and sums", "known_error": "In our tests of r²SCAN on magnetic insulators, mostly with a U, the highest optical frequency at Γ, without any longitudinal shift, was typically 1% from the measured one and at worst 35% (17 crystals), and the entropy, which lacks the spins' part, up to 22% too low (4)."}, "notes": ["The force constants are from frozen waves at 8 distinct wavevectors, on a superlattice that is at least 15 Å across.", "The LO–TO splitting is from Born charges and ε∞ found by perturbation theory with PBEsol, on the crystal as relaxed in PBEsol, so the longitudinal modes and the highest frequency are less sure than the rest.", "The optical frequencies at Γ are without the shift of the longitudinal modes.", "The sums over the modes are given whether or not the crystal survives to each temperature, and leave out anharmonicity, thermal expansion and the spins' part.", "An instability between the calculated wavevectors could be missed, as could a weak one to a uniform strain.", "The Debye temperature is that of a Debye spectrum with the same mean frequency, and can lie far from the usual one, which rests on the sound waves.", "The dispersion's lines are in the reciprocal axes of the conventional cell, and run from Γ up to the wave that doubles the primitive cell. A point with * is interpolated, which is least sure for the lowest branches, and can make a real mode imaginary. At ζ = 0 the longitudinal modes have their shift for that direction.", "Wavevectors q are in the reciprocal axes of the conventional cell.", "The remaining notes are on the crystal's structure and ground state.", "The gap in r²SCAN is typically 20 to 30% too narrow, by our tests.", "r²SCAN can choose the wrong magnetic order, or give one to a crystal that really has none."], "values": {"has_imaginary_modes": false, "highest_frequency_cm-1": 557, "optical_frequencies_at_gamma_cm-1": [101, 101, 183, 215, 215, 225, 290, 290, 330, 390, 390, 440, 440, 451, 474], "highest_longitudinal_frequency_at_gamma_cm-1": 545, "frequencies_at_zone_boundary_cm-1": {"q = (0, 0, 3/2)": [58, 58, 91, 91, 108, 149, 219, 219, 282, 282, 330, 388, 396, 396, 437, 437, 447, 548], "q = (0, 1/2, 1)": [94, 98, 120, 124, 149, 190, 208, 218, 224, 299, 317, 330, 337, 376, 391, 438, 512, 549], "q = (1/2, 0, 1/2)": [96, 120, 132, 133, 178, 185, 206, 214, 236, 274, 283, 301, 349, 380, 411, 437, 512, 550]}, "dispersion_cm-1": {"(ζ, 0, 0)": {"ζ = 0": [0, 0, 0, 101, 101, 183, 215, 225, 290, 290, 295, 330, 390, 440, 440, 451, 474, 545], "ζ = 3/8*": [87, 100, 118, 146, 162, 172, 198, 215, 232, 285, 296, 323, 356, 372, 416, 440, 519, 547], "ζ = 3/4": [72, 78, 108, 118, 163, 173, 208, 210, 219, 303, 304, 315, 365, 398, 423, 440, 511, 556], "ζ = 9/8*": [57, 60, 90, 98, 122, 166, 216, 219, 266, 284, 313, 340, 391, 417, 431, 436, 490, 543], "ζ = 3/2": [94, 98, 120, 124, 149, 190, 208, 218, 224, 299, 317, 330, 337, 376, 391, 438, 512, 549]}, "(ζ, ζ, 0)": {"ζ = 0": [0, 0, 0, 101, 101, 183, 215, 225, 290, 290, 295, 330, 390, 440, 440, 451, 474, 545], "ζ = 1/6*": [77, 80, 116, 137, 161, 166, 206, 212, 217, 289, 304, 342, 368, 371, 422, 443, 525, 541], "ζ = 1/4": [97, 120, 124, 163, 173, 178, 182, 188, 217, 303, 305, 326, 342, 355, 404, 452, 530, 530], "ζ = 1/3*": [109, 114, 145, 163, 173, 178, 182, 211, 213, 288, 292, 310, 344, 366, 390, 458, 528, 530], "ζ = 1/2": [94, 98, 120, 124, 149, 190, 208, 218, 224, 299, 317, 330, 337, 376, 391, 438, 512, 549]}, "(0, 0, ζ)": {"ζ = 0": [0, 0, 0, 101, 101, 183, 215, 215, 290, 290, 330, 380, 390, 390, 440, 440, 451, 538], "ζ = 3/8*": [20, 20, 36, 100, 100, 180, 216, 216, 288, 288, 330, 381, 391, 391, 440, 440, 450, 539], "ζ = 3/4*": [38, 38, 68, 97, 97, 170, 217, 217, 285, 285, 330, 384, 393, 393, 439, 439, 449, 543], "ζ = 9/8*": [52, 52, 93, 93, 95, 157, 218, 218, 283, 283, 330, 387, 395, 395, 438, 438, 448, 546], "ζ = 3/2": [58, 58, 91, 91, 108, 149, 219, 219, 282, 282, 330, 388, 396, 396, 437, 437, 447, 548]}}, "density_of_states": {"bin_width_cm-1": 40, "percent_of_modes": [0, 3, 13, 8, 12, 13, 2, 13, 6, 8, 7, 4, 3, 8]}, "mean_frequency_cm-1": 276, "mean_frequency_by_element_cm-1": {"Gd": 142, "O": 413, "F": 274}, "debye_temperature_of_the_mean_frequency_K": 530, "widest_gap_cm-1": 0, "zero_point_energy_meV_per_atom": 51.4, "vibrational_free_energy_meV_per_atom": {"50 K": 51, "100 K": 49, "200 K": 38, "298 K": 18, "600 K": -83, "1000 K": -275}, "vibrational_entropy_J_per_K_mol_atoms": {"50 K": 1.5, "100 K": 6.1, "200 K": 15.8, "298 K": 23.6, "600 K": 39.5, "1000 K": 51.9}, "isochoric_heat_capacity_J_per_K_mol_atoms": {"50 K": 3.6, "100 K": 10.0, "200 K": 17.8, "298 K": 21.1, "600 K": 23.9, "1000 K": 24.5}, "isochoric_specific_heat_at_298_K_J_per_g_K": 0.329, "mean_on_site_force_constant_N_per_m": {"Gd": 227, "O": 171, "F": 92}, "rms_displacement_along_one_axis_at_298_K_Å": {"Gd": 0.064, "O": 0.076, "F": 0.089}, "rms_displacement_along_one_axis_at_0_K_Å": {"Gd": 0.03, "O": 0.054, "F": 0.06}, "rms_displacement_by_axis_at_298_K_Å": {"Gd": {"c": 0.065, "perpendicular to c": 0.064}, "O": {"c": 0.077, "perpendicular to c": 0.075}, "F": {"c": 0.087, "perpendicular to c": 0.091}}}, "structure": {"cell": {"a": 3.861, "c": 19.27}, "sites": [["Gd", "6c", 0, 0, 0.2415], ["O", "6c", 0, 0, 0.1218], ["F", "6c", 0, 0, 0.3699]], "relaxed_in": "r²SCAN", "starting_structure": "a calculated one from the Materials Project"}, "ground_state": {"method": "r²SCAN", "program": "dft", "energy_above_hull_meV_per_atom": 0, "magnetic_order": "antiferromagnetic"}, "notes_on_the_results": {"notes": ["The zone's boundary is listed only where a wave doubles the cell. The softest mode there has 91% of its kinetic energy on Gd, and moves the atoms mostly perpendicular to c. Gd moves furthest.", "The spectrum has no gap wider than 6 cm⁻¹.", "The forces are those of its calculated antiferromagnetic order at 0 K."]}, "run_times": {"this_property": ["r²SCAN single point, 7 runs (6 atoms, 256 k-points, spin-polarised): 18 to 36 s each on 4 vCPUs (AMD EPYC), summing to 3.4 min.", "r²SCAN single point, 37 runs (spin-polarised): from 15 s (12 atoms, 128 k-points) to 55 s (24 atoms, 64 k-points) on 16 vCPUs (AMD EPYC), summing to 23 min.", "PBEsol single point, 2 runs (6 atoms, spin-polarised): 7 s (108 k-points) and 16 s (500 k-points) on 4 vCPUs (AMD EPYC).", "PBEsol relaxation (6 atoms, 108 k-points, spin-polarised, 6 steps): 11 s on 4 vCPUs (AMD EPYC).", "PBEsol single point with band energies, 2 runs (6 atoms, 500 k-points, spin-polarised): 13 s (bands at 14 k-points) and 21 s (bands at 90 k-points) on 4 vCPUs (AMD EPYC).", "PBEsol DFPT permittivity and Born charges with their ground state (6 atoms, 108 k-points, spin-polarised): 49 s on 4 vCPUs (AMD EPYC).", "phonopy, phonon spectrum and thermal properties from given force constants (6 atoms): 3 s on 4 vCPUs (Intel Xeon).", "phonopy, phonon density of states from given force constants (6 atoms): 2 s on 4 vCPUs (Intel Xeon).", "phonopy, phonon dispersion from given force constants (6 atoms): 2 s on 4 vCPUs (Intel Xeon).", "Together these used 6.5 vCPU-hours."]}}